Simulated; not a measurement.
{"formula": "Na4RaBr6", "space_group": "Cmcm", "property": "electric field gradients and quadrupole couplings", "method": {"name": "r²SCAN+rVV10", "program": "dft", "known_error": "In our tests on 74 crystals, 83 quadrupole couplings of various elements lay typically 10% from the measured ones, and within 25% four times in five, though small ones can be far off."}, "notes": ["The gradients are for atoms at rest. Vzz is the tensor's principal value of largest size. A coupling is the size of eQVzz/h, for the isotope's tabulated quadrupole moment Q (Stone, IAEA, INDC(NDS)-0833, 2021). A site's number counts its element's sites in the structure's order.", "We haven't compared a gradient at Ra with measurement, so the known error doesn't cover it.", "The values leave out spin–orbit coupling.", "The remaining notes are on the crystal's structure and ground state.", "Nearly all the compounds of Ra from which the hull is built are copies of like elements' compounds, so a missing competing phase is likelier than usual.", "The gap of a halide in r²SCAN+rVV10 is typically 25 to 35% too narrow, by our tests.", "With spin–orbit coupling a gap in r²SCAN+rVV10 is usually too narrow, so it needn't be nearer the real one than the gap without."], "values": {"sites": {"Na1": {"Vzz_1e21_V_per_m2": -0.34, "asymmetry": 0.79, "isotope": "23Na", "quadrupole_coupling_size_MHz": 0.853, "highest_NQR_line_MHz": 0.469}, "Na2": {"Vzz_1e21_V_per_m2": -0.35, "asymmetry": 0.61, "isotope": "23Na", "quadrupole_coupling_size_MHz": 0.881, "highest_NQR_line_MHz": 0.468}, "Ra": {"Vzz_1e21_V_per_m2": 7.24, "asymmetry": 0.39}, "Br1": {"Vzz_1e21_V_per_m2": -3.3, "asymmetry": 0.03, "Vzz_axis": "at 55° to its shortest bond (to Na)", "isotope": "79Br", "quadrupole_coupling_size_MHz": 24.6, "highest_NQR_line_MHz": 12.3}, "Br2": {"Vzz_1e21_V_per_m2": -4.13, "asymmetry": 0.5, "Vzz_axis": "along a", "isotope": "79Br", "quadrupole_coupling_size_MHz": 30.8, "highest_NQR_line_MHz": 16.0}, "Br3": {"Vzz_1e21_V_per_m2": -3.2, "asymmetry": 0.0, "Vzz_axis": "at 76° to its shortest bond (to Na)", "isotope": "79Br", "quadrupole_coupling_size_MHz": 23.9, "highest_NQR_line_MHz": 12.0}, "Br4": {"Vzz_1e21_V_per_m2": -6.25, "asymmetry": 0.02, "Vzz_axis": "at 16° to its shortest bond (to Na)", "isotope": "79Br", "quadrupole_coupling_size_MHz": 46.7, "highest_NQR_line_MHz": 23.3}}}, "structure": {"cell": {"a": 4.379, "b": 13.678, "c": 21.245}, "sites": [["Na", "8f", 0, 0.0942, 0.1221], ["Na", "8f", 0, 0.3612, 0.0378], ["Ra", "4c", 0, 0.8388, 0.25], ["Br", "4a", 0, 0, 0], ["Br", "4c", 0, 0.1602, 0.25], ["Br", "8f", 0, 0.2684, 0.5878], ["Br", "8f", 0, 0.4555, 0.1581]], "relaxed_in": "r²SCAN+rVV10", "starting_structure": "a guess, made by putting other elements into another crystal's structure, with its cell estimated from like compounds, by learned potentials and a fit to DFT's volumes"}, "ground_state": {"method": "r²SCAN+rVV10", "program": "dft", "energy_above_hull_meV_per_atom": 26, "magnetic_order": "none"}, "notes_on_the_results": {"notes": ["By Löwdin's projections, Br1's p orbital along the axis of Vzz holds 1.93 electrons, and the two across it 1.91 each on average; Br2's p orbital along the axis of Vzz holds 1.85 electrons, and the two across it 1.85 each on average; Br4's p orbital along the axis of Vzz holds 1.90 electrons, and the two across it 1.84 each on average. These counts move charge from anions to cations, so they compare only between sites with like neighbours, and to about 0.03 electron. In our tests an imbalance of under 0.2 electron followed the gradient poorly."]}, "run_times": {"this_property": ["r²SCAN+rVV10 single point with electric field gradients (22 atoms, 96 k-points): 26 s on 16 vCPUs (Intel Xeon).", "r²SCAN+rVV10 single point (22 atoms, 96 k-points): 45 s on 16 vCPUs (Intel Xeon).", "Together these used 19 vCPU-minutes."]}}